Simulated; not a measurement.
{"formula": "K4FeO4", "space_group": "P-1", "property": "magnetic ground state among collinear orders", "method": {"name": "r²SCAN+U (U = 2.5 eV on Fe)", "program": "dft", "known_error": "On oxides and halides with a U in our tests, it told rightly whether a magnet has a net moment or is an antiferromagnet in 158 of 184, missed measured ordered moments by 0.3 μB on average, and gave an order to 10 of 11 that really have none. Its competing phases and elements may have used any of our builds. Put on one zero, their energies agreed within 0.13 meV per atom in nine of ten, but about one magnetic run in fifty ended in another state."}, "notes": ["The moments are spins alone, and a site's is that within a sphere whose radius is about 0.4 of its atom's shortest bond.", "A label such as O1 counts that element's sites, in the structure's order.", "In our tests on oxides, the gap in r²SCAN with a U missed measured ones by 0.5 eV on average, and was about as often too wide as too narrow."], "caution": "Some of these results are doubtful; see the notes after them.", "values": {"magnetic_order": "antiferromagnetic", "kind_of_order_is_decided_in_this_method": true, "net_moment_μB_per_formula_unit": 0.0, "site_moments_μB": {"Fe": [3.06, -3.06], "O1": [0.11, -0.11], "O2": [0.11, -0.11], "O3": [0.11, -0.11], "O4": [0.1, -0.1]}, "list_of_orders": [{"order": "the ground state's order (spins opposed in all of the Fe–Fe pairs at 5.51 Å, none at 5.54 Å, all at 5.63 Å and none at 5.69 Å)", "energy_meV_per_magnetic_atom": -0.7}, {"order": "spins opposed in none of the Fe–Fe pairs at 5.51 Å, all at 5.54 Å, all at 5.63 Å and none at 5.69 Å", "energy_meV_per_magnetic_atom": -0.6}, {"order": "spins opposed in all of the Fe–Fe pairs at 5.51 Å, none at 5.54 Å, none at 5.63 Å and all at 5.69 Å", "energy_meV_per_magnetic_atom": -0.6}, {"order": "spins opposed in none of the Fe–Fe pairs at 5.51 Å, all at 5.54 Å, none at 5.63 Å and all at 5.69 Å", "energy_meV_per_magnetic_atom": -0.5}, {"order": "parallel spins", "energy_meV_per_magnetic_atom": 0}]}, "structure": {"cell": {"a": 6.248, "b": 6.37, "c": 9.216, "alpha": 71.22, "beta": 80.73, "gamma": 72.39}, "sites": [["K", "2i", 0.2052, 0.1834, 0.4844], ["K", "2i", 0.249, 0.4235, 0.0912], ["K", "2i", 0.2657, 0.0426, 0.8656], ["K", "2i", 0.2788, 0.5705, 0.6512], ["Fe", "2i", 0.2459, 0.822, 0.2578], ["O", "2i", 0.0369, 0.0974, 0.2345], ["O", "2i", 0.068, 0.6305, 0.3013], ["O", "2i", 0.435, 0.8346, 0.3814], ["O", "2i", 0.4505, 0.713, 0.1181]], "relaxed_in": "r²SCAN+U (U = 2.5 eV on Fe)", "starting_structure": "a guess, made by putting other elements into another crystal's structure, and relaxing or resizing it with learned potentials"}, "ground_state": {"method": "r²SCAN+U", "program": "dft", "energy_above_hull_meV_per_atom": 0}, "notes_on_the_results": {"notes": ["By their coarse meshes of k-points, the list's energies can be several meV off.", "The lowest orders that were compared lie within 1 meV per magnetic atom of each other, so in this method the crystal would order only below about 10 K, if at all, unless other pairs of spins couple more strongly.", "Spins are opposed in all of the Fe–Fe pairs at 5.51 Å and in none at 5.54 Å. The spins form (100) layers 3.0 Å apart, two up and two down.", "This is the lowest state found from 17 collinear starts. The list's distances and energies, per Fe, are from rougher runs with fewer k-points, on the structure relaxed from parallel spins. With the full k-points, and relaxed only where that promised a gain, this state lies 0.7 meV per Fe below parallel spins. Relaxing this order promised next to no gain, so its structure is the one to which the parallel start relaxed. The list leaves out further states, from −0.2 up.", "The electrons with a U may settle in several states, and this is the lowest that a search found in this cell."]}}